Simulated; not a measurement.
{"film": "amorphous In–Ga–Zn oxide (In:Ga:Zn = 5:1:3)", "defect": "one added H", "method": "Plane-wave PAW DFT in VASP 6.6.1, with the potentials In_d, Ga_d_GW, Zn, O and H, at 450 eV, in a periodic amorphous cell of about 72 metal atoms, made self-consistent at the one k-point (¼, ¼, ¼). Each run begins with a rough one in PBEsol, which in a charged cell gives a BRMIX warning, as it starts from neutral atoms. Every run is a single point at a structure that r²SCAN relaxed in our DFT code, in a cell that a learned potential had quenched. A defect's structure is a minimum from a search about one site. It needn't be the lowest there, nor its charge the stable one. The cell has one defect for about 100 O, and a uniform background cancels any charge. Its O are matched to the perfect film's by the least movement, which also names any vacant site, and a distance from the defect is from the nearest of that site and its H. r²SCAN and LAK are meta-GGAs, and HSE06 is a screened hybrid. A quadrupole coupling, as NMR sees it, is C_Q = eQV_zz/h, where V_zz is the largest principal value in size of the electric field gradient at the nucleus, with the atoms at rest and no spin. η is that tensor's asymmetry, from 0 to 1, and near 1 the sign of C_Q means little. Q is 2.85783 for ²H, −25.58 for ¹⁷O, 772 for ¹¹⁵In, 107 for ⁷¹Ga and 122 for ⁶⁷Zn, in mb (Pyykkö, Mol. Phys. 116, 1328, 2018), the last good to 8%. The cores are frozen, so their polarisation is left out. The atoms described are any H, any hydroxyl's O, the nearest metal to any H on metal and, where electrons are trapped, the nearby metal or pair of metals whose spheres gain most s electrons in r²SCAN. Beside an H, those must also match the metals that hold the electrons in our DFT code. If that leaves no O or no metal, the most changed one is added, which is that within 4 Å whose 1s level the defect moves most, up or down. In, Ga and Zn count as bonded to O within 2.65, 2.35 and 2.5 Å, and to H within 2.45, 2.2 and 2.25, and H to O within 1.3.", "film's_making": "The film is modelled by 6 cubic, periodic and stoichiometric cells of 168 atoms, with no surface and no hydrogen of their own. A learned potential cooled each from a melt, at 10 K/ps from 1,900 to 700 K, at no pressure. 2 more of this film's cells were dropped for beginning to crystallise. r²SCAN relaxed the cells to zero pressure, though a cube keeps a shear stress of about 1 GPa, and aged them: it put a vacancy (neutral, and +2) or a proton at each O, or a hydride beside each metal atom, relaxed, undid that and relaxed again, and kept any form that was over 0.04 eV lower with no O–O or metal–metal bond. A wider search can still find lower ones. A sputtered or ALD film isn't made so, and its structure may differ.", "known_errors": "Against PySCF's r²SCAN with all electrons in 11 small molecules, the gradients at In, Ga and Zn were on average 10 to 12% too small with the usual potentials, and 2 to 4% with semicore ones, which free the next s and p shells. With either they were about 4% too small at O, and 3% too large at H. In four cells of amorphous InGaZnO₄, semicore potentials raised In's by 10%, Ga's by 9% and Zn's by 4%. No value here is corrected for that. In five defects' cells with the usual potentials, a cutoff of 600 eV or four k-points moved an element's in r²SCAN by under 1% on average. No larger cell was tried, and no second code has repeated a film.", "lab_check": "Against seven measured couplings of Zn, Ga and O in crystalline oxides and hydroxides, r²SCAN's median miss was 20%, which misses our bar of 15%, LAK's 20% and HSE06's 18%. r²SCAN's were 20 to 26% too small at three Ga, 43% at the one Zn, and up to 17% too large at three O. With semicore potentials, which we tried afterwards, its median miss was 18%. We found none at In or H, or in a film.", "series": "Quadrupole couplings: added H atoms in amorphous In–Ga–Zn oxide (In:Ga:Zn = 5:1:3)", "cell": {"name": "cell 3, site 114", "atoms_with_no_defect": "In40 Ga8 Zn24 O96", "side_Å": 12.96, "film's_density_g/cm³": 6.31}, "charge": "−1", "hydrogen_is": "H on metal", "atoms_within_4_Å_of_the_defect_or_described_below,_by_their_numbers_in_this_cell,_xyz_in_Å": "H 168: 0.00 0.00 0.00; Zn 51: 1.37 -0.88 -0.39; In 18: -0.82 1.09 1.07; O 84: 0.15 -2.42 0.27; O 93: -1.69 0.77 -1.60; Zn 48: 0.08 1.60 -1.91; O 139: 0.75 -0.24 -2.41; O 89: 2.54 0.31 0.54; O 73: 0.44 2.61 -0.28; O 81: -2.13 -0.73 1.50; O 82: 0.15 0.83 2.89; In 7: -1.99 -2.43 0.22; In 28: -1.23 -0.81 -2.92; Zn 67: 0.78 -2.56 2.18; O 114: -2.64 2.07 1.00; In 13: 2.28 0.37 2.64; In 36: 2.62 2.43 0.08; O 140: 2.36 -2.39 -1.23; O 155: -2.24 -2.28 -1.92; Zn 62: 2.13 -1.37 -3.01", "about_this_form": ["This form came from a search for H on metal, which usually isn't the lowest at this charge: in r²SCAN a hydroxyl beside a metal–metal bond is often lower."], "nuclei": [{"nucleus": "²H of atom 168", "is": "an H on metal", "neighbours_(and_how_many_O_each_metal_has)": "Zn at 1.68 Å (4 O), In at 1.74 Å (4 O); nearest O at 2.44 and 2.45 Å", "C_Q_MHz": {"r²SCAN": 0.096, "LAK": 0.098, "HSE06": 0.099}, "η": {"r²SCAN": 0.05, "LAK": 0.05, "HSE06": 0.05}}, {"nucleus": "¹⁷O of atom 89", "is": "the most changed O within 4 Å", "neighbours_(and_how_many_O_each_metal_has)": "Zn at 1.92 Å (4 O), In at 2.12 Å (6 O), In at 2.17 Å (6 O)", "from_the_defect_Å": 2.61, "in_the_perfect_film": "Zn at 1.86 Å (4 O), In at 2.18 Å (6 O), In at 2.27 Å (6 O), In at 2.33 Å (5 O)", "moved_from_there_Å": 1.12, "in_the_perfect_film_in_r²SCAN": {"C_Q_MHz": -1.43, "η": 0.98}, "C_Q_MHz": {"r²SCAN": 4.67, "LAK": 4.33, "HSE06": 4.84}, "η": {"r²SCAN": 0.15, "LAK": 0.17, "HSE06": 0.18}}, {"nucleus": "⁶⁷Zn of atom 51", "is": "the nearest metal to an H on metal", "neighbours": "O at 1.92, 1.99, 2.07 and 2.21 Å; H at 1.68 Å; nearest metal Zn at 2.77 Å", "from_the_defect_Å": 1.68, "in_the_perfect_film": "O at 1.86, 1.94, 1.97 and 2.07 Å; nearest metal Zn at 2.69 Å", "moved_from_there_Å": 0.19, "in_the_perfect_film_in_r²SCAN": {"C_Q_MHz": -25.5, "η": 0.72}, "C_Q_MHz": {"r²SCAN": 24.7, "LAK": 25.6, "HSE06": 25.3}, "η": {"r²SCAN": 0.51, "LAK": 0.47, "HSE06": 0.51}}], "other_atoms_within_4_Å": {"columns": "the atom (and its neighbours), its distance from the defect in Å, C_Q in MHz in the perfect film in r²SCAN, the same here in r²SCAN, LAK and HSE06, and η here in r²SCAN", "rows": ["In 18 (4 O and 1 H, was 6 O) 1.74 198 306 306 325 0.94", "O 84 (In2Zn2) 2.44 1.46 2.50 2.46 2.66 0.39", "O 93 (In2Zn, was In3Zn) 2.45 -2.59 3.38 3.16 3.60 0.98", "Zn 48 (4 O) 2.50 20.9 13.9 14.2 14.2 0.46", "O 139 (InZn3) 2.54 -1.88 2.59 2.37 2.78 0.71", "O 73 (In3Zn) 2.66 -1.72 -1.20 -1.08 -1.31 0.25", "O 81 (In3Zn) 2.71 1.60 2.29 2.19 2.41 0.65", "O 82 (In3) 3.02 -3.12 4.23 3.87 4.51 0.50", "In 7 (5 O) 3.15 -215 -209 -209 -222 0.85", "In 28 (5 O) 3.27 -173 147 145 155 0.87", "Zn 67 (4 O) 3.45 -12.3 -10.6 -10.7 -10.7 0.91", "O 114 (In2Zn, was In3Zn) 3.50 3.42 4.37 4.03 4.59 0.48", "In 13 (6 O) 3.51 179 185 185 194 0.58", "In 36 (6 O, was 5 O) 3.57 -306 -260 -259 -273 0.87", "O 140 (In2Zn2) 3.58 2.15 2.20 2.04 2.41 0.51", "O 155 (In3Zn) 3.73 3.21 3.21 2.93 3.46 0.51", "Zn 62 (4 O) 3.93 24.4 -24.1 -24.4 -25.4 0.78"]}, "run_times": ["r²SCAN ground state, with core levels and field gradients, in VASP, 2 runs (168 to 169 atoms): 543 to 672 s each on 16 vCPUs (AMD EPYC, Intel Xeon).", "LAK ground state, with core levels and field gradients, in VASP (169 atoms): 1,051 s on 16 vCPUs (AMD EPYC).", "HSE06 ground state, with core levels and field gradients, in VASP (169 atoms): 2,930 s on 16 vCPUs (AMD EPYC)."]}